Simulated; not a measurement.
{"formula": "Li2FeSi4O10", "space_group": "P-1", "property": "relaxed structure and formation energy", "method": {"name": "r²SCAN+U (U = 2.5 eV on Fe)", "program": "dft", "known_error": "On oxides and halides with a U in our tests, it missed measured formation enthalpies by 0.03 eV per atom and volumes by 1% on average. Its competing phases and elements may have used any of our builds. Put on one zero, their energies agreed within 0.13 meV per atom in nine of ten, but about one magnetic run in fifty ended in another state."}, "notes": ["A learned potential took the relaxation's first steps, and DFT finished it. No distortion of lower symmetry was looked for, except any that an order of spins or orbitals brings, so the crystal may be unstable against one.", "The hull is built from a list of measured and predicted phases of these elements, in the same method. Most of those were relaxed by a learned potential and then loosely by DFT, which in a few left the potential's cell as it was.", "The energies of the metals with a U, and of O₂, F₂ and Cl₂, each have a shift that is fitted to measured formation enthalpies.", "A label such as Li1 counts that element's sites, in the structure's order.", "The formation energy is relative to bcc Li, Fe's fitted energy, diamond Si and O₂'s fitted energy.", "In our tests on oxides, the gap in r²SCAN with a U missed measured ones by 0.5 eV on average, and was about as often too wide as too narrow.", "r²SCAN+U can choose the wrong magnetic order, or give one to a crystal that really has none."], "caution": "Some of these results are doubtful; see the notes after them.", "structure": {"cell": {"a": 6.803, "b": 7.574, "c": 9.491, "alpha": 69, "beta": 78.88, "gamma": 63.83}, "sites": [["Li", "2i", 0.1053, 0.2036, 0.4034], ["Li", "2i", 0.3369, 0.3026, 0.9631], ["Fe", "2i", 0.4182, 0.7997, 0.574], ["Si", "2i", 0.0923, 0.7688, 0.8557], ["Si", "2i", 0.2233, 0.5633, 0.1814], ["Si", "2i", 0.2232, 0.1344, 0.7376], ["Si", "2i", 0.3309, 0.901, 0.2212], ["O", "2i", 0.0169, 0.3516, 0.737], ["O", "2i", 0.1786, 0.1346, 0.1128], ["O", "2i", 0.1665, 0.6998, 0.7089], ["O", "2i", 0.1578, 0.9504, 0.8541], ["O", "2i", 0.1935, 0.5724, 0.0088], ["O", "2i", 0.2545, 0.885, 0.3916], ["O", "2i", 0.2983, 0.1122, 0.5733], ["O", "2i", 0.3389, 0.7215, 0.159], ["O", "2i", 0.3607, 0.3306, 0.2718], ["O", "2i", 0.4157, 0.1266, 0.8237]], "relaxed_in": "r²SCAN+U (U = 2.5 eV on Fe)", "before_relaxation": {"source": "a calculated one from the Materials Project", "space_group": "P-1", "cell": {"a": 6.931, "b": 7.694, "c": 9.578, "alpha": 69.65, "beta": 79.8, "gamma": 63.95}, "sites": [["Li", "2i", 0.1008, 0.1951, 0.4082], ["Li", "2i", 0.2911, 0.308, 0.9533], ["Fe", "2i", 0.4297, 0.801, 0.5741], ["Si", "2i", 0.1126, 0.7661, 0.8557], ["Si", "2i", 0.203, 0.5661, 0.1842], ["Si", "2i", 0.2444, 0.1241, 0.7479], ["Si", "2i", 0.3114, 0.9065, 0.2247], ["O", "2i", 0.0514, 0.3387, 0.7633], ["O", "2i", 0.1553, 0.1346, 0.1144], ["O", "2i", 0.1839, 0.7023, 0.7071], ["O", "2i", 0.1877, 0.937, 0.8619], ["O", "2i", 0.2035, 0.5661, 0.0079], ["O", "2i", 0.2492, 0.9005, 0.3943], ["O", "2i", 0.3014, 0.1099, 0.5814], ["O", "2i", 0.3079, 0.7223, 0.1782], ["O", "2i", 0.324, 0.3393, 0.2872], ["O", "2i", 0.4412, 0.1169, 0.8293]]}}, "values": {"formation_energy_eV_per_atom": -2.772, "energy_above_hull_meV_per_atom": 52, "band_gap_eV": 2.8, "gap_is_direct": false, "least_direct_gap_eV": 2.82, "density_g_per_cm3": 2.77, "volume_Å3_per_atom": 12.04, "magnetic_order": "ferromagnetic", "kind_of_order_is_decided_in_this_method": false, "net_moment_μB_per_formula_unit": 4.0, "dimensions_of_bonding": 3, "is_polar": false, "nearest_neighbours_Å": {"Si–O": 1.58, "Fe–O": 1.97, "Li–O": 2.0}, "neighbours": {"Li1": "4 O at 2.00 to 2.30 Å [LiO₄, with angles of 81 to 160°]", "Li2": "4 O at 2.01 to 2.25 Å [LiO₄, with angles of 70 to 153°]", "Fe": "5 O at 1.97 to 2.36 Å [distorted FeO₅ square pyramid]", "Si1, Si2, Si3 and Si4": "4 O at 1.58 to 1.67 Å [SiO₄ tetrahedron, angles 98 to 117°]", "O1 and O4": "2 Si at 1.62 Å (140 to 141° apart)", "O2, O5, O8 and O10": "2 Si at 1.63 to 1.67 Å (119 to 143° apart) and 1 Li at 2.01 to 2.25 Å", "O3 and O6": "1 Si at 1.58 Å, 1 Li at 2.02 to 2.20 Å and 1 Fe at 1.99 to 2.18 Å", "O7": "1 Si at 1.59 Å, 1 Li at 2.00 Å and 2 Fe at 2.13 and 2.36 Å", "O9": "1 Si at 1.58 Å, 1 Fe at 1.97 Å (Si–O–Fe 133°) and 1 Li at 2.30 Å"}, "shortest_distances_of_other_pairs_Å": {"Li–Si": 2.81, "Si–Si": 2.87, "Li–Fe": 2.92, "Fe–Si": 3.11, "Fe–Fe": 3.43, "Li–Li": 3.71}, "lowest_mixture_of_other_formulas": [{"formula": "SiO2", "space_group": "P3_221", "share_of_atoms": 0.529, "formation_energy_eV_per_atom": -3.12, "structure_is_from": "the Materials Project"}, {"formula": "Li2FeSiO4", "space_group": "Pmn2_1", "share_of_atoms": 0.471, "formation_energy_eV_per_atom": -2.49}], "energy_above_that_mixture_meV_per_atom": 52}, "notes_on_the_results": {"notes": ["Another state ties with parallel spins, which are shown by convention.", "Through its 4 O, Li1 shares edges with 2 Fe, and corners with 1 Fe and 4 Si. Through its 4 O, Li2 shares an edge with 1 Si, and corners with 6 Si. Through its 5 O, Fe shares edges with 2 Li and 1 Fe, and corners with 1 Li and 5 Si. Through their 4 O, Si1 and Si2 each share corners with 3 Li, 1 Fe and 3 Si (Si–O–Si 119 to 143°). Through its 4 O, Si3 shares corners with 2 Li, 2 Fe and 3 Si (Si–O–Si 134 to 141°). Through its 4 O, Si4 shares an edge with 1 Li, and corners with 2 Li, 1 Fe and 3 Si (Si–O–Si 119 to 143°).", "No other structure of this formula was found to lie lower.", "The magnetic order is undecided, since the lowest states are too close to rank with confidence.", "The gap depends on the order: in r²SCAN+U and on the same k-points, another state, with opposed spins and no net moment, has a gap that is 0.07 eV wider.", "Occupations of the d shells' natural orbitals, out of 1 for each spin, with U = 2.5 eV on Fe: Fe, majority 1.00 × 4, 0.98 and minority 0.99, 0.12, 0.05, 0.04 × 2.", "The electrons with a U may settle in several states, and this is the lowest that a search found in this cell.", "The band gap is indirect, from the zone-boundary point k = (0.5, 0.5, 0.5) to Γ. Both edges of the gap belong to the minority spin. The least direct gap within one spin lies at Γ. Here k is in the reciprocal axes of the conventional cell."]}, "run_times": {"relaxation_and_ground_state": ["The learned potential PET-OMat, first guess at the structure, which DFT may not use (34 atoms): 12 s on 4 vCPUs (AMD EPYC).", "r²SCAN+U single point, 29 runs: from 6 s (34 atoms, 24 k-points, light settings) to 70 s (68 atoms, 16 k-points, spin-polarised, light settings) on 16 vCPUs, summing to 12 min.", "r²SCAN+U search for the lowest filling of the orbitals, 2 runs (34 atoms, 8 k-points, spin-polarised, light settings): 38 s to 1.8 min each on 4 vCPUs (Intel Xeon).", "r²SCAN+U relaxation (34 atoms, 36 k-points, spin-polarised, 10 steps): 54 s on 16 vCPUs (Intel Xeon).", "r²SCAN+U single point with band energies, 2 runs (34 atoms, 96 k-points, spin-polarised): 54 s (bands at 14 k-points) and 96 s (bands at 104 k-points) on 16 vCPUs (Intel Xeon).", "Together these used 4.4 vCPU-hours."]}}